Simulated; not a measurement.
{"formula": "Cu2HgSnSe2S2", "space_group": "Fmm2", "property": "band gap under pressure", "method": {"name": "r²SCAN, from cells of slightly less and more volume with the shape and atoms relaxed, at 0 K", "program": "dft", "known_error": "In our tests of r²SCAN on nine mostly stiff crystals without moments, the gap's dE/d ln V was on average 1.0 eV from the measured one and its dE/dP 7 meV per GPa, though a soft crystal's error per GPa can be many times that."}, "notes": ["The remaining notes are on the crystal's structure and ground state.", "r²SCAN puts Cu's and Ag's filled d levels too high, so such a compound's gap is typically 0.6 to 1.1 eV too narrow, and can close."], "caution": "Some of these results are doubtful; see the notes after them.", "values": {"gap_slope_with_pressure_meV_per_GPa": 7.1, "gap_slope_with_log_volume_eV": -0.46, "least_direct_gap_slope_with_log_volume_eV": -0.61, "hydrostatic_bulk_modulus_GPa": 65.1}, "structure": {"cell": {"a": 8.085, "b": 8.092, "c": 11.226}, "sites": [["Cu", "8b", 0.25, 0.25, 0], ["Hg", "4a", 0, 0, 0.2313], ["Sn", "4a", 0, 0, 0.7334], ["Se", "8c", 0, 0.2435, 0.8793], ["S", "8d", 0.2387, 0, 0.5965]], "relaxed_in": "r²SCAN", "starting_structure": "a calculated one from the Open Quantum Materials Database"}, "ground_state": {"method": "r²SCAN", "program": "dft", "energy_above_hull_meV_per_atom": 25, "band_gap_eV": 0.07, "band_gap_with_spin_orbit_eV": 0.0, "magnetic_order": "none"}, "notes_on_the_results": {"notes": ["With 1% less and more volume (steps of 0.01 in ln V), and the shape and atoms relaxed, the pressure changes by +0.67 and −0.63 GPa, which is a bulk modulus of 65.1 GPa. Each 1% of volume changes a by 0.36%, b by 0.31% and c by 0.33%.", "The r²SCAN gap changes by +5 meV when squeezed and by −4 meV when stretched, so dE/d ln V is −0.46 eV and dE/dP is 7.1 meV per GPa.", "The least direct gap changes by +6 meV when squeezed and by −6 meV when stretched, so its dE/d ln V is −0.61 eV and its dE/dP is 9.3 meV per GPa.", "A slope of under 1 eV in the volume is within the method's error, so even its sign is unsure.", "Spin–orbit coupling closes the gap in r²SCAN, so these values, which leave it out, may be far off."]}, "run_times": {"this_property": ["r²SCAN relaxation in a fixed cell, 6 runs (8 atoms, 432 k-points): from 15 s (1 step) to 44 s (4 steps) on 16 vCPUs (AMD EPYC), summing to 2.9 min.", "r²SCAN single point with band energies, 3 runs (8 atoms, 245 k-points): from 20 s (bands at 184 k-points) to 21 s (bands at 196 k-points) on 16 vCPUs (AMD EPYC), summing to 61 s.", "Together these used 62 vCPU-minutes."]}}